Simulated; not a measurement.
{"formula": "KBCl4", "space_group": "P2_1/m", "property": "electric field gradients and quadrupole couplings", "method": {"name": "r²SCAN+rVV10", "program": "dft", "known_error": "In our tests on 74 crystals, 83 quadrupole couplings of various elements lay typically 10% from the measured ones, and within 25% four times in five, though small ones can be far off."}, "notes": ["The gradients are for atoms at rest. Vzz is the tensor's principal value of largest size. A coupling is the size of eQVzz/h, for the isotope's tabulated quadrupole moment Q (Stone, IAEA, INDC(NDS)-0833, 2021). A site's number counts its element's sites in the structure's order.", "The remaining notes are on the crystal's structure and ground state.", "The gap of a halide in r²SCAN+rVV10 is typically 25 to 35% too narrow, by our tests."], "caution": "The crystal's structure or ground state is in some doubt; see the notes after the results.", "values": {"sites": {"K": {"Vzz_1e21_V_per_m2": -0.74, "asymmetry": 0.77, "isotope": "39K", "quadrupole_coupling_size_MHz": 1.08, "highest_NQR_line_MHz": 0.591}, "B": {"Vzz_1e21_V_per_m2": 0.017, "asymmetry": 0.1, "isotope": "11B", "quadrupole_coupling_size_MHz": 0.017, "highest_NQR_line_MHz": 0.008}, "Cl1": {"Vzz_1e21_V_per_m2": 21.6, "asymmetry": 0.14, "Vzz_axis": "along a (towards a neighbouring B)", "isotope": "35Cl", "quadrupole_coupling_size_MHz": 42.6, "highest_NQR_line_MHz": 21.4}, "Cl2": {"Vzz_1e21_V_per_m2": 21.7, "asymmetry": 0.13, "Vzz_axis": "towards a neighbouring B", "isotope": "35Cl", "quadrupole_coupling_size_MHz": 42.9, "highest_NQR_line_MHz": 21.5}, "Cl3": {"Vzz_1e21_V_per_m2": 21.9, "asymmetry": 0.09, "Vzz_axis": "towards a neighbouring B", "isotope": "35Cl", "quadrupole_coupling_size_MHz": 43.3, "highest_NQR_line_MHz": 21.7}}}, "structure": {"cell": {"a": 5.892, "b": 9.005, "c": 6.028, "beta": 98.04}, "sites": [["K", "2e", 0.1272, 0.25, 0.2257], ["B", "2e", 0.612, 0.25, 0.7283], ["Cl", "2e", 0.2978, 0.25, 0.7423], ["Cl", "2e", 0.6561, 0.25, 0.4289], ["Cl", "4f", 0.2545, 0.5832, 0.1261]], "relaxed_in": "r²SCAN+rVV10", "starting_structure": "a calculated one from the Open Quantum Materials Database"}, "ground_state": {"method": "r²SCAN+rVV10", "program": "dft", "energy_above_hull_meV_per_atom": 12, "magnetic_order": "none"}, "notes_on_the_results": {"notes": ["By Löwdin's projections, Cl1's p orbital along the axis of Vzz holds 1.49 electrons, and the two across it 1.93 each on average; Cl2's p orbital along the axis of Vzz holds 1.49 electrons, and the two across it 1.93 each on average; Cl3's p orbital along the axis of Vzz holds 1.49 electrons, and the two across it 1.93 each on average. These counts move charge from anions to cations, so they compare only between sites with like neighbours, and to about 0.03 electron. In our tests such counts followed large changes of a gradient, but not always those of about 10%.", "The remaining notes are on the crystal's structure and ground state.", "The crystal lies 12 meV per atom above another structure of this formula, one from our own calculations in space group I-42m."]}, "run_times": {"this_property": ["r²SCAN+rVV10 single point with electric field gradients (12 atoms, 120 k-points): 7 s on 16 vCPUs (AMD EPYC).", "r²SCAN+rVV10 single point (12 atoms, 120 k-points): 10 s on 16 vCPUs (AMD EPYC).", "Together these used 4.5 vCPU-minutes."]}}